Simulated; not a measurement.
{"formula": "RbPb2IO6", "space_group": "P2_1/c", "property": "electric field gradients and quadrupole couplings", "method": {"name": "r²SCAN", "program": "dft", "known_error": "In our tests on 74 crystals, 83 quadrupole couplings of various elements lay typically 10% from the measured ones, and within 25% four times in five, though small ones can be far off."}, "notes": ["The gradients are for atoms at rest. Vzz is the tensor's principal value of largest size. A coupling is the size of eQVzz/h, for the isotope's tabulated quadrupole moment Q (Stone, IAEA, INDC(NDS)-0833, 2021). A site's number counts its element's sites in the structure's order.", "Spin–orbit coupling is left out, which can move the gradients at and beside Pb and I. In our tests it moved some heavy elements' by next to nothing, and Bi's in Bi₂Se₃ by over half.", "We haven't compared a gradient at Pb with measurement, so the known error doesn't cover it.", "The remaining notes are on the crystal's structure and ground state.", "The gap in r²SCAN is typically 20 to 30% too narrow, by our tests.", "With spin–orbit coupling a gap in r²SCAN is usually too narrow, so it needn't be nearer the real one than the gap without."], "caution": "Some of these results are doubtful; see the notes after them.", "values": {"sites": {"Rb": {"Vzz_1e21_V_per_m2": -7.68, "asymmetry": 0.73, "isotope": "87Rb", "quadrupole_coupling_size_MHz": 24.8, "highest_NQR_line_MHz": 13.4}, "Pb": {"Vzz_1e21_V_per_m2": 14.1, "asymmetry": 0.89}, "I": {"Vzz_1e21_V_per_m2": 7.55, "asymmetry": 0.47, "Vzz_axis": "towards a neighbouring O", "isotope": "127I", "quadrupole_coupling_size_MHz": 126, "highest_NQR_line_MHz": 36.2}, "O1": {"Vzz_1e21_V_per_m2": 12.2, "asymmetry": 0.35, "isotope": "17O", "quadrupole_coupling_size_MHz": 7.57, "highest_NQR_line_MHz": 2.22}, "O2": {"Vzz_1e21_V_per_m2": 14.6, "asymmetry": 0.31, "isotope": "17O", "quadrupole_coupling_size_MHz": 9.02, "highest_NQR_line_MHz": 2.66}, "O3": {"Vzz_1e21_V_per_m2": 14.0, "asymmetry": 0.32, "isotope": "17O", "quadrupole_coupling_size_MHz": 8.69, "highest_NQR_line_MHz": 2.56}}}, "structure": {"cell": {"a": 5.67, "b": 6.925, "c": 10.217, "beta": 123.16}, "sites": [["Rb", "2a", 0, 0, 0], ["Pb", "4e", 0.2202, 0.0361, 0.727], ["I", "2d", 0.5, 0, 0.5], ["O", "4e", 0.2053, 0.1374, 0.4986], ["O", "4e", 0.2355, 0.6949, 0.8818], ["O", "4e", 0.4128, 0.1222, 0.3134]], "relaxed_in": "r²SCAN", "starting_structure": "a calculated one from the Alexandria database"}, "ground_state": {"method": "r²SCAN", "program": "dft", "energy_above_hull_meV_per_atom": 10, "magnetic_order": "none"}, "notes_on_the_results": {"notes": ["By Löwdin's projections, I's p orbital along the axis of Vzz holds 0.83 electrons, and the two across it 0.83 each on average. These counts move charge from anions to cations, so they compare only between sites with like neighbours, and to about 0.03 electron. In our tests an imbalance of under 0.2 electron followed the gradient poorly.", "Where the asymmetry is near 1, Vzz's sign and axis say little."]}, "run_times": {"this_property": ["r²SCAN single point with electric field gradients (20 atoms, 120 k-points): 14 s on 16 vCPUs (Intel Xeon).", "r²SCAN single point (20 atoms, 120 k-points): 16 s on 16 vCPUs (Intel Xeon).", "Together these used 8.0 vCPU-minutes."]}}